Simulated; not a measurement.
{"formula": "Y2PdPtGa4", "space_group": "Amm2", "property": "electric field gradients and quadrupole couplings", "method": {"name": "r²SCAN", "program": "our DFT code", "known_error": "These runs use's own PAW data, which differ from the ground state's."}, "notes": ["The gradients are for atoms at rest. Vzz is the tensor's principal value of largest size. A coupling is the size of eQVzz/h, for the isotope's tabulated quadrupole moment Q (Stone, IAEA, INDC(NDS)-0833, 2021). A site's number counts its element's sites in the structure's order.", "Spin–orbit coupling is left out, which can move the gradients at and beside Pt. In our tests it moved some heavy elements' by next to nothing, and Bi's in Bi₂Se₃ by over half.", "At Y1, Y2, Pd, Ga1 and Ga2, a coarser mesh of k-points may change the gradient by up to a quarter, or by 0.04 × 10²¹ V/m² where it is small.", "We haven't compared a gradient at Pt with measurement, so the known error doesn't cover it."], "caution": "Some of these results are doubtful; see the notes after them.", "structure": {"cell": {"a": 6.597, "b": 4.384, "c": 10.131}, "sites": [["Y", "2a", 0, 0, 0], ["Y", "2b", 0.5, 0, 0.174], ["Pd", "2a", 0, 0, 0.2888], ["Pt", "2b", 0.5, 0, 0.8847], ["Ga", "4c", 0.195, 0, 0.7154], ["Ga", "4c", 0.3033, 0, 0.4573]], "relaxed_in": "r²SCAN", "starting_structure": "a calculated one from the Open Quantum Materials Database"}, "values": {"sites": {"Y1": {"Vzz_1e21_V_per_m2": 3.88, "asymmetry": 0.76}, "Y2": {"Vzz_1e21_V_per_m2": -5.05, "asymmetry": 0.88}, "Pd": {"Vzz_1e21_V_per_m2": 4.37, "asymmetry": 0.58, "isotope": "105Pd", "quadrupole_coupling_size_MHz": 69.8, "highest_NQR_line_MHz": 19.8}, "Pt": {"Vzz_1e21_V_per_m2": 12.0, "asymmetry": 0.47, "Vzz_axis": "along a"}, "Ga1": {"Vzz_1e21_V_per_m2": 3.97, "asymmetry": 0.18, "isotope": "69Ga", "quadrupole_coupling_size_MHz": 16.4, "highest_NQR_line_MHz": 8.25}, "Ga2": {"Vzz_1e21_V_per_m2": 4.3, "asymmetry": 0.11, "isotope": "69Ga", "quadrupole_coupling_size_MHz": 17.8, "highest_NQR_line_MHz": 8.9}}}, "ground_state": {"method": "r²SCAN", "program": "our DFT code", "energy_above_hull_meV_per_atom": 2, "magnetic_order": "none"}, "notes_on_the_results": {"notes": ["By Löwdin's projections in our DFT code, Pt's d orbitals hold 8.94 electrons, and dxy + dx²−y² − (dxz + dyz)/2 − dz² is +0.03, with z along the axis of Vzz. These counts move charge from anions to cations, so they compare only between sites with like neighbours, and to about 0.03 electron. A positive imbalance makes Vzz more positive, but uneven p orbitals, which aren't counted, often outweigh it.", "The gradient at Pd and Pt is what is left of large parts that cancel. In our repeats of gradients over 0.3 × 10²¹ V/m² that passed our other checks, our DFT code's and VASP's sizes differed by over a quarter at 3 of 36 sites of Pd.", "Where the asymmetry is near 1, Vzz's sign and axis say little."]}, "run_times": {"this_property": ["Our DFT code, r²SCAN single point with electric field gradients (8 atoms, 2,688 k-points): 9.2 min on 4 vCPUs (Intel Xeon).", "Our DFT code, r²SCAN single point with electric field gradients on a coarser k-mesh as a check (8 atoms, 1,350 k-points): 1.9 min on 4 vCPUs (Intel Xeon).", "Our DFT code, r²SCAN single point (8 atoms, 600 k-points): 47 s on 4 vCPUs (AMD EPYC).", "Together these used 48 vCPU-minutes."]}}